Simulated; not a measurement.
{"step": "SiHF* → SiF* + H*", "face": "Rh(111)", "about": "Part of a network of reactions for the thermal atomic layer deposition of Rh on itself. The slab was cut from the crystal at rev-vdW-DF2's lattice (a = 3.811 Å), and is 6.6 Å thick, with its lowest 50% of atoms held. In rev-vdW-DF2's tests of this slab with Cl, CO and an adatom, a finer k-mesh than the energies' moved an energy of adsorption by up to 0.01 eV (0.6%), a wider cell (where the site was the same) by 0.04 eV (2.1%), and more held layers by 0.06 eV (3.0%), where the percentages are of those energies' mean size. The clean slab has no moment in rev-vdW-DF2, but r²SCAN+rVV10 has a magnetic state that is 3 meV an atom lower, which isn't used.", "method": "Plane-wave PAW DFT in our DFT code. rev-vdW-DF2 made the structures and vibrations, from starts that learned potentials proposed, and r²SCAN+rVV10, optB88-vdW and RPBE are single points on those structures. optB88-vdW is close kin to rev-vdW-DF2, so their agreement shows little, and RPBE has no dispersion, so it binds large fragments too weakly. A star marks what is adsorbed. Each fragment is alone in its cell on a clean face, where a film that grows is crowded and rough. Energies are electronic, with no zero-point energy unless they say so. The slab is Rh64, with its lowest 32 atoms held, in a cell of 1.01 nm² by 22.5 Å, with a dipole correction. Its k-mesh is 2×2 shifted for structures and 3×3 shifted for energies, which are extrapolated from a Gaussian smearing of 0.2 eV. Each energy had a search for lower electronic states. rev-vdW-DF2's also tested for a magnet, and the other methods have spin only where it found one. Wavenumbers are with the slab held still, so by the reduced mass the stretch of a bond to one of its atoms is too low, by up to about half where that atom is much the lighter. Reactants and products are each at their lowest found, and apart, from runs that aren't among those timed here. Atoms count as bonded within 1.22 times the sum of their covalent radii plus 0.1 Å, and hollows of different stacking aren't told apart.", "search": "The learned potential PET-MAD began 18 scans and 40 guesses with the bonds half made, and refined the lowest, which it also tried at 24 other places. Another learned potential climbed from 32 copies of the lowest tops. DFT tried 2 of the lowest paths, and a lower one may exist. Moves between sites and conformers are taken to be faster than the step. One calculator jumped between all these structures, which is the likely cause of any warning on its trajectory's energy.", "known_errors": ["Against 15 barriers of small molecules on Ru, Rh, Ir and NiAl, derived from measurements (three are those of functionals that match molecular beams, one of them RPBE), the mean absolute error was 0.41 eV (46% of the mean size) in rev-vdW-DF2, 0.50 (55%) in r²SCAN+rVV10, 0.35 (39%) in optB88-vdW and 0.16 (18%) in RPBE. On average rev-vdW-DF2 put the 7 from the gas 0.56 eV (77%) too low, the 5 splittings on the surface 0.29 eV (31%) too low and the 3 recombinations 0.28 eV (22%) too high. In rev-vdW-DF2, 29 differences between them of over 0.2 eV (0.87 on average) were 58% off, and 86% had the right sign. So rev-vdW-DF2 missed our pass mark (0.2 eV and 25%, with differences under 50% off and 85% right in sign). RPBE met it. Trends between faces are barely tested. No measured case had a halogen, a precursor or a large ligand, or was on Mo or a silicide.", "A random 162 steps were searched again on PET-MAD alone, about three times as hard and from another seed. In rev-vdW-DF2 its top was over 0.1 eV lower (about 14% of a typical barrier) in 24, and that much higher in 11. Only 10 of the lower ones were converged saddles that lead to the products, and those were at most 0.5 eV lower.", "As a test of the program alone, VASP made r²SCAN+rVV10 single points on the same structures for 1099 steps of smaller fragments without spin. Its barriers differed from our DFT code's by a mean 0.004 eV (0.6% of their mean size), and by at most 0.03."], "outcome": "The top is a saddle that was converged on DFT's forces, with a negative curvature along its mode. DFT relaxations from its two sides gave the structures before and after it. Those could stop at 0.05 eV/Å, so either may be a shelf and no true minimum. The saddle's mode hardly changes the reacting Si–H distance, so it's mainly another motion, such as a turn, a slide or an approach to the slab.", "top_above_the_reactants_eV": {"rev-vdW-DF2": 0.01, "r²SCAN+rVV10": 0.0, "optB88-vdW": 0.02, "RPBE": 0.01, "range": "0.02 eV, of values near zero (0.02 eV without RPBE)"}, "reaction_energy_eV": {"rev-vdW-DF2": -0.93, "r²SCAN+rVV10": -1.04, "optB88-vdW": -0.82, "RPBE": -0.83, "range": "0.22 eV, 24% of their mean size (0.22 eV without RPBE)", "signs": "agree"}, "rates": {"about": "By transition-state theory, at kT/h over the highest in free energy of the top and the two sides, with no tunnelling, diffusion or count of equivalent paths. Where two fragments meet, a constant is per site, and is to be multiplied by both coverages. The adsorbate's atoms vibrate harmonically on a rigid slab, with imaginary modes and those under 50 cm⁻¹ raised to that, which understates the entropy of what is loosely bound.", "°C": [200, 300, 400], "forward": {"rev-vdW-DF2_zero_point_change_to_the_top_eV": -0.01, "rev-vdW-DF2_prefactor_over_the_top_at_300_°C_per_s": "1.7e+12", "log10_rate_constant_per_s": {"rev-vdW-DF2": [12.3, 12.3, 12.3], "r²SCAN+rVV10": [12.3, 12.3, 12.3], "optB88-vdW": [12.1, 12.2, 12.2], "RPBE": [12.3, 12.3, 12.3], "range": [0.2, 0.1, 0.1], "range_without_RPBE": [0.2, 0.1, 0.1]}}, "backward": {"rev-vdW-DF2_zero_point_change_to_the_top_eV": 0.02, "rev-vdW-DF2_prefactor_over_the_top_at_300_°C_per_s": "5.8e+12", "log10_rate_constant_per_s": {"rev-vdW-DF2": [2.5, 4.3, 5.6], "r²SCAN+rVV10": [1.4, 3.4, 4.8], "optB88-vdW": [3.6, 5.2, 6.4], "RPBE": [3.6, 5.2, 6.4], "range": [2.2, 1.8, 1.6], "range_without_RPBE": [2.2, 1.8, 1.6]}}}, "in_rev-vdW-DF2": {"apart": {"SiHF*": "Si to 3 Rh", "SiF*": "Si to 3 Rh", "H*": "H to 3 Rh"}, "along_the_path": {"before": {"eV_against_the_top_on_the_structures_mesh": -0.01, "parting_Si2–H3_Å": 1.5, "bonded": "Si to 3 Rh"}, "top": {"eV_against_the_top_on_the_structures_mesh": 0.0, "parting_Si2–H3_Å": 1.51, "bonded": "Si to 3 Rh"}, "after": {"eV_against_the_top_on_the_structures_mesh": -0.9, "parting_Si2–H3_Å": 3.26, "bonded": "Si to 3 Rh; H to 3 Rh"}}, "at_the_top": {"bonds_to_the_slab_Å": {"Si2–Rh(s)": [2.32, 2.32, 2.78]}, "own_bonds_Å": {"F1–Si2": 1.62, "Si2–H3": 1.51}, "bader_charge_e": 0.58, "bader_charges_e": {"F1": -0.85, "Si2": 2.04, "H3": -0.61}, "work_function_eV": {"clean": 5.43, "with_it": 5.63}, "d_band_centre_of_the_bonded_atoms_when_clean_eV": -1.77, "largest_move_of_a_slab_atom_Å": 0.08, "wavenumbers_cm-1": "38i 90 146 204 286 476 715 820 2013", "structure_Å": "F1 0.00 0.00 3.10; Si2 0.94 0.54 1.90; H3 2.08 1.20 2.66; Rh(s) 1.37 -0.81 0.07; Rh(s) -0.01 1.59 0.07; Rh(s) 2.72 1.57 0.03"}}, "run_times": ["a search for a fragment's poses with the learned potential PET-MAD (67 atoms): 196 s on 16 vCPUs (Intel Xeon).", "a search for a step's saddles with the learned potential PET-MAD (67 atoms): 1,078 s on 16 vCPUs (Intel Xeon).", "rev-vdW-DF2 search for a saddle and its ends in our DFT code, with the learned potential PET-MAD choosing the steps (67 atoms): 1,314 s on 16 vCPUs (AMD EPYC).", "rev-vdW-DF2 relaxation of a slab in our DFT code (64 atoms): 27 s on 16 vCPUs (AMD EPYC).", "rev-vdW-DF2 single point on a slab in our DFT code, with a search for lower electronic states, 3 runs (64 to 67 atoms): 21 to 562 s each on 16 vCPUs (AMD EPYC, Intel Xeon).", "r²SCAN+rVV10 single point on a slab in our DFT code, with a search for lower electronic states, 2 runs (64 to 67 atoms): 103 to 132 s each on 16 vCPUs (AMD EPYC).", "optB88-vdW single point on a slab in our DFT code, with a search for lower electronic states, 2 runs (64 to 67 atoms): 43 to 98 s each on 16 vCPUs (AMD EPYC, Intel Xeon).", "RPBE single point on a slab in our DFT code, with a search for lower electronic states, 2 runs (64 to 67 atoms): 26 to 33 s each on 16 vCPUs (AMD EPYC).", "searches for saddles and their ends with a learned potential, and not DFT (67 atoms): 12 s on one shared H100.", "rev-vdW-DF2 force constants of an adsorbate by finite differences in our DFT code (67 atoms): 314 s on 16 vCPUs (Intel Xeon)."]}